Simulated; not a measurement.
{"formula": "Ge(SeO3)2", "space_group": "P2_1/c", "property": "point defect", "of": {"defect": "Fe on Ge's site"}, "method": {"name": "r²SCAN supercell at one k-point, searched from several starting structures in PBEsol, corrected for its size, and set against HSE06's band edges", "program": "VASP 6.6.1, with our DFT code for the band edges and the permittivity, and pydefect 0.10.1 for the correction", "known_error": "Twenty-nine levels of Ti to Cu, nearly all in tetrahedral semiconductors, were 0.2 eV from measured ones on average, but both in gaps of over 3.5 eV were 0.8 too high; formation energies were 0.5 eV off for Schottky and Frenkel pairs, nearly all in halides, and a like calculation of neutral oxygen vacancies was 0.8 eV off."}, "notes": ["Charges from +2 to −4 were calculated, in a supercell of 72 atoms whose images lie 10.1 Å apart. There, at one mean-value k-point, away from Γ, VASP relaxed 37 defect structures with PBEsol, and then, with r²SCAN, the best at each charge that the defect held. A relaxation stops, often at its first step in the second functional, once it is predicted to gain under 4 meV more in the first or 8 meV in the second, and that gain is counted. One that runs out of steps may have up to 50 meV left. The size correction (after Kumagai and Oba) uses a static permittivity of 6.4 to 8.9 by axis.", "Only the nearest neighbours are listed, so longer bonds may be left out.", "The remaining notes are on the crystal's structure and ground state.", "The gap in r²SCAN is typically 20 to 30% too narrow, by our tests."], "caution": "Some of these results are doubtful; see the notes after them.", "values": {"stable_charges": null, "transition_levels": null, "formation_energy_with_fermi_level_at_valence_band_top_eV": null, "formation_energy_with_fermi_level_in_mid_gap_eV": null}, "structure": {"cell": {"a": 5.067, "b": 6.879, "c": 8.83, "beta": 124.1}, "sites": [["Ge", "2a", 0, 0, 0], ["Se", "4e", 0.3106, 0.1727, 0.7964], ["O", "4e", 0.1951, 0.0891, 0.242], ["O", "4e", 0.2882, 0.7128, 0.5872], ["O", "4e", 0.2839, 0.1604, 0.9828]], "relaxed_in": "r²SCAN", "starting_structure": "a calculated one from the Materials Project"}, "ground_state": {"method": "r²SCAN", "program": "our DFT code", "energy_above_hull_meV_per_atom": 0, "magnetic_order": "none"}, "notes_on_the_results": {"notes": ["The band edges are HSE06's, by our DFT code, 5.8 eV apart. Aligned by the mean electrostatic potential, HSE06's valence-band top lies 0.70 eV below r²SCAN's, and its conduction-band bottom 0.43 eV above r²SCAN's, whose gap is 4.70 eV with the supercell's settings. Unless it is said below, a deep level stays put while those edges move, so its depth changes by that edge's shift.", "The defect's levels aren't settled, since at a charge of −3 the whole cell rearranged. Started from the same rearrangement, the perfect supercell gains nothing that matters in PBEsol, so the rearrangement is the defect's own, and reaches too far for this cell.", "The study goes on without counting those runs of the defect, so none of the numbers below is settled. As the Fermi level rises through the gap, the defect's charge goes from +1 to 0, then −1, then −2, then −4. (+1/0) lies 1.36 eV above the valence-band top and 4.47 eV below the conduction-band bottom. (0/−1) lies 2.34 eV above the valence-band top and 3.48 eV below the conduction-band bottom. (−1/−2) lies 4.89 eV above the valence-band top and 0.93 eV below the conduction-band bottom. (−2/−4) lies 5.31 eV above the valence-band top and 0.51 eV below the conduction-band bottom. It takes more than one electron at once (negative U), and there the charge −3 lies 0.54 eV higher.", "At a charge of −2, with four unpaired electrons and 93% of the atoms' spin on one Fe, it has 6 O at 2.04 to 2.08 Å, where Ge had 6 O at 1.89 Å. At a charge of −1, with five unpaired electrons and 85% of the atoms' spin on one Fe, it has 6 O at 1.99 Å, where Ge had 6 O at 1.89 Å. At a charge of 0, with two unpaired electrons and 92% of the atoms' spin on one Fe, it has 6 O at 1.88 Å, where Ge had 6 O at 1.89 Å. At a charge of −4, with four unpaired electrons and 93% of the atoms' spin on one Fe, it has 6 O at 2.05 to 2.09 Å, where Ge had 6 O at 1.89 Å. At a charge of +1, with three unpaired electrons and 85% of the atoms' spin on one Fe, it has 6 O at 1.85 Å, where Ge had 6 O at 1.89 Å.", "Formation energy, not settled: 0.24 eV with the Fermi level in mid-gap (−0.55 eV at the valence-band top and −4.64 eV at the conduction-band bottom), under the conditions of growth that favour the defect most, with chemical potentials, counted from the elements at 0 K, of −2.77 eV for Fe and −3.51 eV for Ge, in equilibrium with O₂ gas at 1000 K and 1 bar, elemental Se and solid Fe₂(SeO₃)₃. Where the energy is below zero, the defect would form until it had moved the Fermi level.", "At a charge of +1 the defect can capture an electron from the conduction-band bottom, which frees 4.47 eV. Its luminescence isn't settled, since its levels aren't, so these numbers are only for information. The atoms then move, by 1.0 amu^½ Å in mass-weighted distance, and give 0.50 eV to phonons, so the emission peaks at 3.97 eV. Of that relaxation, 0.31 eV is the correction for the cell's size, mostly for the ions' polarisation beyond it. The motion and its forces are only those within the cell. By the forces that set off that motion, the phonons' mean energy is 85 meV, and so the Huang–Rhys factor is 5.8. That makes the band 0.48 eV wide at half its height in the cold, and 0.50 eV at 300 K. The two states' parabolas cross 7.9 eV up, which is the classical barrier to capture without light. Any error in HSE06's gap passes into these energies.", "At a charge of −3 at least one starting structure didn't settle, or rearranged the whole cell, and is left out. Where Fe has a partly filled d or f shell, its levels are less sure, since r²SCAN misplaces such a shell. At a charge of +2 a state with four unpaired electrons lay lowest in PBEsol, but had some of its charge in a band. So the one that was kept, with no unpaired electrons, may be an excited state, and that charge more stable than it seems.", "These further numbers aren't settled. Another state at a charge of −3 isn't counted, since the whole cell rearranged. If it is counted, then by r²SCAN's own states, at +2, +1, 0, −1, −2, −3 and −4, the uncounted state at a charge of −3 misses being stable by 0.68 eV."]}, "run_times": {"this_property": ["Our DFT code, r²SCAN single point (18 atoms, 40 k-points): 8 s on 4 vCPUs (AMD EPYC).", "Our DFT code, HSE06 single point with band energies (18 atoms, 24 k-points, bands at 5 k-points): 74 s on 16 vCPUs (AMD EPYC).", "Our DFT code, r²SCAN single point with band energies (18 atoms, 72 k-points, bands at 4 k-points): 12 s on 4 vCPUs (AMD EPYC).", "Our DFT code, r²SCAN DFPT Γ-point phonons, permittivity and Born charges with their ground state (18 atoms, 40 k-points, further k-points of its own for the field's response): 30 s on 16 vCPUs (AMD EPYC).", "pydefect, finite-size charge corrections, 43 runs: 2 to 4 s each on 4 vCPUs, summing to 1.9 min.", "Its runs, timed or not, include those on the perfect crystal, and any on an element, but not those behind its hull of competing phases."]}}